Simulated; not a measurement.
{"formula": "Rb3Sc2NpS6", "space_group": "C2/m", "property": "band gap", "method": {"name": "HSE06, without phonons or spin–orbit coupling", "program": "dft", "known_error": "We have no test on such magnets, and in our tests on four magnetic dioxides of actinides HSE06 missed the measured gap by 0.3 eV on average."}, "notes": ["Whether the gap is direct is judged in the zone of the magnetic cell, which is twice as large as the crystal's primitive cell and folds its bands.", "Spin–orbit coupling, which is left out, splits a partly filled f shell, and may change this gap markedly.", "The remaining notes are on the crystal's structure and ground state.", "A partly filled 5f shell has several states in r²SCAN, and a calculation can end in one that is up to 0.1 eV per atom above the lowest, with another gap and another ranking of the magnetic orders.", "The ground state's moments on neptunium are the spins alone, without the orbital moments that spin–orbit coupling brings. The real moments on neptunium, and their order, may be quite different, or they may vanish.", "r²SCAN puts the filled 5f levels of neptunium too high and the empty ones too low, so the real gap may be much wider than r²SCAN's.", "r²SCAN+rVV10 can choose the wrong magnetic order, or give one to a crystal that really has none."], "values": {"band_gap_eV": 1.77, "gap_type": "indirect, but nearly direct", "least_direct_gap_eV": 1.79, "band_gap_with_spin_orbit_eV": null}, "structure": {"cell": {"a": 6.841, "b": 11.821, "c": 7.913, "beta": 106.64}, "sites": [["Rb", "2a", 0, 0, 0], ["Rb", "4g", 0, 0.3366, 0], ["Sc", "4h", 0, 0.1662, 0.5], ["Np", "2d", 0, 0.5, 0.5], ["S", "4i", 0.2108, 0, 0.6875], ["S", "8j", 0.2397, 0.3244, 0.6889]], "relaxed_in": "r²SCAN+rVV10", "starting_structure": "a calculated one from the Alexandria database"}, "ground_state": {"method": "r²SCAN+rVV10", "program": "dft", "energy_above_hull_meV_per_atom": 14, "band_gap_eV": 0.74, "band_gap_with_spin_orbit_eV": 0.67, "magnetic_order": "antiferromagnetic"}, "notes_on_the_results": {"notes": ["HSE06 with spin–orbit coupling isn't set up here for magnets. The change that the coupling makes in r²SCAN+rVV10 would leave a gap of 1.69 eV, but what it does to this partly filled shell there needn't hold in HSE06."]}, "run_times": {"this_property": ["HSE06 single point with band energies, 2 runs (24 atoms, 12 k-points, bands at 6 k-points, spin-polarised): 6.7 to 19 min each on 32 vCPUs (Intel Xeon).", "PBEsol+U single point, 2 runs (24 atoms, 6 k-points, spin-polarised): 29 to 74 s each on 4 vCPUs (Intel Xeon).", "PBEsol+U single point (24 atoms, 6 k-points, spin-polarised): 1.8 min on 16 vCPUs (AMD EPYC).", "PBEsol+U search for the lowest filling of the orbitals (24 atoms, 6 k-points, spin-polarised, light settings): 5.8 min on 4 vCPUs (Intel Xeon).", "Together these used 15 vCPU-hours."]}}